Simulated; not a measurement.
{"formula": "FrGdTe2", "space_group": "R-3m", "property": "refractive index and optical absorption", "method": {"name": "r²SCAN+rVV10 by independent particles, moved to HSE06's gap, without excitons, local fields, phonons or spin–orbit coupling", "program": "dft", "known_error": "We have no test on magnets, and in our tests on 54 other crystals with direct gaps over 1.2 eV, it missed the refractive index measured below the gap by 3% on average."}, "notes": ["In a magnet one shift for all transitions is crude, and those within an ion's own shell, which colour many such crystals, are missing. If p, d or f levels of Te form a band edge, spin–orbit coupling mixes them, which can brighten a weak or forbidden transition, though not one that parity forbids, and can shrink the spread between polarisations. r²SCAN+rVV10 misplaces the f levels of Gd, so the transitions from or to them are unreliable.", "The onsets share the error of HSE06's gap. In our tests on 150 semiconductors to which it gave 1 to 4 eV, HSE06 missed the measured gap by 0.3 eV on average, and was up to about 1 eV too narrow in ionic ones.", "The remaining notes are on the crystal's structure and ground state.", "Nearly all the compounds of Fr from which the hull is built are copies of like elements' compounds, so a missing competing phase is likelier than usual.", "The gap in r²SCAN+rVV10 is typically 20 to 30% too narrow, by our tests.", "With spin–orbit coupling a gap in r²SCAN+rVV10 is usually too narrow, so it needn't be nearer the real one than the gap without.", "r²SCAN+rVV10 can choose the wrong magnetic order, or give one to a crystal that really has none."], "caution": "Some of these results are doubtful; see the notes after them.", "structure": {"cell": {"a": 4.547, "c": 27.097}, "sites": [["Fr", "3a", 0, 0, 0], ["Gd", "3b", 0, 0, 0.5], ["Te", "6c", 0, 0, 0.2296]], "relaxed_in": "r²SCAN+rVV10", "starting_structure": "a guess, made by putting other elements into another crystal's structure, with its cell estimated from like compounds, by learned potentials and a fit to DFT's volumes"}, "values": {"refractive_index_at_long_wavelengths": 2.51, "electronic_permittivity": 6.3, "refractive_index_at_589_nm": 2.87, "refractive_index_at_589_nm_by_polarisation": {"across c": 2.94, "along c": 2.74}, "birefringence_at_long_wavelengths": 0.092, "birefringence_at_589_nm": 0.23, "abbe_number": null, "onset_of_direct_absorption_at_1_per_μm_eV": 2.39, "onset_above_band_gap_eV": 0.47, "onset_of_direct_absorption_at_10_per_μm_eV": 2.7, "direct_absorption_at_589_nm_per_μm": 0.3, "efficiency_of_an_ideal_solar_cell_0.5_μm_thick_by_direct_absorption_percent": 14.3}, "ground_state": {"method": "r²SCAN+rVV10", "program": "dft", "energy_above_hull_meV_per_atom": 0, "magnetic_order": "antiferromagnetic"}, "notes_on_the_results": {"notes": ["Every transition is moved up by 0.34 eV, which makes the least direct gap 2.02 eV, as in HSE06. The band gap in HSE06 is 1.92 eV, and without phonons nothing is absorbed between the two.", "The transition across r²SCAN+rVV10's least direct gap is weak: its Kane energy 2|p|²/m is 0.20 eV, as a mean over polarisations (0.29 across c and 0.01 along c). That is summed over the 2 transitions within about 0.03 eV of the lowest. The first transition at that point whose mean Kane energy is 1 eV or more lies 0.69 eV higher.", "Direct absorption that is under 1 per μm, but can still matter in a thick piece, begins at the least direct gap of 2.02 eV.", "Some polarisation reaches 1 per μm at 2.13 eV, and at 2.54 eV all of them do, a spread of 0.41 eV. By axis, it is first reached at 2.25 eV across c and 2.52 eV along c.", "Up to 9 eV, the mean ε₂, smoothed by 0.1 eV, has peaks of 8.4 at 3.2 eV, 8.2 at 5.2 eV and 7.6 at 6.0 eV.", "Light of 589 nm lies above the direct gap, so the index there is the real part of a complex one, which we haven't tested and which can change fast with the wavelength. The mean index rises by 0.5446 from 656 to 486 nm, for an Abbe number of 3.4, which doesn't count, since the crystal absorbs at or near those wavelengths.", "Sunlight (AM1.5G) offers 16.4 mA/cm² above the band gap of 1.92 eV, of which a film 500 nm thick on a mirror, with no reflection at its front, absorbs 9.7 by direct transitions. With only the radiative loss of a perfect absorber with that gap, a film's efficiency would be 14.3%.", "The order of its spins splits polarisations that the given structure makes alike, so the spread of the onsets is unsure, and the birefringence may owe something to that order.", "Spin–orbit coupling, which is left out, narrows the band gap by an estimated 0.27 eV, and may move the onsets by as much. The absorption at 589 nm could then be much stronger."]}, "run_times": {"this_property": ["HSE06 single point with band energies (8 atoms, 25 k-points, bands at 7 k-points, spin-polarised): 48 s on 32 vCPUs (Intel Xeon).", "PBEsol+U single point (8 atoms, 10 k-points, spin-polarised): 6 s on 4 vCPUs (AMD EPYC).", "HSE06 single point (8 atoms, 25 k-points, spin-polarised): 26 s on 16 vCPUs (Intel Xeon).", "r²SCAN+rVV10 single point with independent-particle optics, 2 runs (8 atoms, 128 k-points, spin-polarised): 78 s (1 k-point for the optics, 42 empty bands) and 32 min (79 empty bands, k·p interpolation between the k-points) on 16 vCPUs (Intel Xeon).", "Together these used 9.4 vCPU-hours."]}}